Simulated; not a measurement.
{"formula": "La5CoZn2", "space_group": "Pbam", "property": "relaxed structure and formation energy", "method": {"name": "r²SCAN", "program": "dft", "known_error": "On alloys and other crystals with few anions or none in our tests, it missed measured formation enthalpies by 0.05 eV per atom and volumes by 1.5% on average. Its competing phases and elements may have used any of our builds. Put on one zero, their energies agreed within 0.13 meV per atom in nine of ten, but about one magnetic run in fifty ended in another state."}, "notes": ["A learned potential took the relaxation's first steps, and DFT finished it. No distortion of lower symmetry was looked for, except any that an order of spins or orbitals brings, so the crystal may be unstable against one.", "The hull is built from a list of measured and predicted phases of these elements, in the same method. Most of those were relaxed by a learned potential and then loosely by DFT, which in a few left the potential's cell as it was.", "In our tests the cohesive energies of 22 transition metals missed by 0.4 eV per atom on average, and a compound carries its elements' errors in proportion.", "The states at the Fermi level are averaged over about 0.1 eV.", "A label such as La1 counts that element's sites, in the structure's order.", "The formation energy is relative to double hcp La, ferromagnetic fcc Co (lower in r²SCAN than its usual form) and hcp Zn.", "Our list of phases has no other structure of this formula, so none was compared.", "r²SCAN puts the magnetic metals Cr, Fe and Co too low in energy beside many of their compounds, so one that has been made can seem unstable, most of all where that element is among its competing phases. In our tests, the formation energies of CoSb, Co₂P, Zr₂Co, HfCo₂, FeGe, FeSi and Cr₃Si lay about 0.1 to 0.2 eV per atom above measured ones, but those of Pt's alloys with Cr or Fe (CrPt₃, FePt, FePt₃ and Fe₃Pt) lay about as far below."], "values": {"formation_energy_eV_per_atom": -0.171, "energy_above_hull_meV_per_atom": 27, "cohesive_energy_eV_per_atom": 3.59, "band_gap_eV": 0.0, "states_at_fermi_level_per_eV_per_atom": 1.07, "unenhanced_sommerfeld_coefficient_mJ_per_K2_per_mol_of_atoms": 2.52, "density_g_per_cm3": 6.38, "volume_Å3_per_atom": 28.78, "magnetic_order": "none", "dimensions_of_bonding": 3, "is_polar": false, "nearest_neighbours_Å": {"La–Co": 2.44, "La–Zn": 3.06}, "neighbours": {"La1": "4 Zn at 3.06 Å and 8 La (2 at 3.66, 2 at 3.70 and 4 at 3.77 Å)", "La2": "1 Co at 2.44 Å, 4 Zn (2 at 3.48 and 2 at 3.50 Å) and 6 La at 3.66 to 3.83 Å", "La3": "2 Co at 3.04 Å, 3 Zn (1 at 3.09, 1 at 3.28 and 1 at 3.44 Å) and 7 La at 3.53 to 3.83 Å", "Co": "6 La (2 at 2.44 and 4 at 3.04 Å, the nearest two 180° apart)", "Zn": "9 La at 3.06 to 3.50 Å"}, "shortest_distances_of_other_pairs_Å": {"Zn–Zn": 3.58}, "lowest_mixture_of_other_formulas": [{"formula": "La2Zn", "space_group": "I4/mmm", "share_of_atoms": 0.75, "formation_energy_eV_per_atom": -0.242, "structure_is_by_analogy": true}, {"formula": "LaCo", "space_group": "P6_3/mmc", "share_of_atoms": 0.25, "formation_energy_eV_per_atom": -0.07, "structure_is_from": "our own calculations"}], "energy_above_that_mixture_meV_per_atom": 27}, "structure": {"cell": {"a": 8.184, "b": 11.37, "c": 4.949}, "sites": [["La", "2a", 0, 0, 0], ["La", "4g", 0.1387, 0.3098, 0], ["La", "4h", 0.1761, 0.5896, 0.5], ["Co", "2c", 0, 0.5, 0], ["Zn", "4h", 0.0677, 0.8501, 0.5]], "relaxed_in": "r²SCAN", "before_relaxation": {"source": "a calculated one from the Alexandria database", "space_group": "Pbam", "cell": {"a": 8.199, "b": 11.518, "c": 4.888}, "sites": [["La", "2a", 0, 0, 0], ["La", "4g", 0.1377, 0.3046, 0], ["La", "4h", 0.1803, 0.581, 0.5], ["Co", "2c", 0, 0.5, 0], ["Zn", "4h", 0.0709, 0.8426, 0.5]]}}, "notes_on_the_results": {"notes": ["The relaxed crystal is itself among the listed phases, one from Alexandria.", "No lower state came from starting with parallel or opposed spins."]}, "run_times": {"relaxation_and_ground_state": ["The learned potential PET-OMat, first guess at the structure, which DFT may not use (16 atoms): 7 s on 4 vCPUs (AMD EPYC).", "r²SCAN single point, 2 runs (16 atoms): 29 s (96 k-points, light settings) and 53 s (24 k-points, spin-polarised) on 4 vCPUs (AMD EPYC).", "r²SCAN single point, 12 runs (16 atoms): from 20 s (180 k-points) to 39 s (96 k-points, spin-polarised, light settings) on 16 vCPUs (AMD EPYC), summing to 5.5 min.", "r²SCAN relaxation (16 atoms, 96 k-points, 6 steps): 31 s on 16 vCPUs (AMD EPYC).", "r²SCAN single point with band energies (16 atoms, 96 k-points, bands at 126 k-points): 32 s on 16 vCPUs (AMD EPYC).", "Together these used 1.9 vCPU-hours."]}}